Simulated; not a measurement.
{"formula": "BaSrAg2Te2F2", "space_group": "P4mm", "property": "point defect", "of": {"defect": "Ba vacancy"}, "method": {"name": "HSE06 supercell at one k-point, with the atoms held where r²SCAN left them after a search in PBEsol, and corrected for its size", "program": "VASP 6.6.1, with our DFT code for the band gap and the permittivities, and pydefect 0.10.1 for the correction"}, "notes": ["Charges from +2 to −2 were calculated, in a supercell of 48 atoms whose images lie 9.9 Å apart. There, at one mean-value k-point, away from Γ, VASP relaxed 13 defect structures with PBEsol, and then, with r²SCAN, the best at each charge that the defect held. A relaxation stops, often at its first step in the second functional, once it is predicted to gain under 4 meV more in the first or 8 meV in the second, and that gain is counted. One that runs out of steps may have up to 50 meV left. The size correction (after Kumagai and Oba) uses a static permittivity of 13.2 to 13.9 by axis.", "The remaining notes are on the crystal's structure and ground state.", "r²SCAN puts Cu's and Ag's filled d levels too high, so such a compound's gap is typically 0.6 to 1.1 eV too narrow, and can close.", "With spin–orbit coupling a gap in r²SCAN is usually too narrow, so it needn't be nearer the real one than the gap without."], "caution": "Some of these results are doubtful; see the notes after them.", "values": {"host_band_gap_eV": 2.29, "stable_charges": null, "transition_levels": [{"charges": "0/-1", "above_valence_band_eV": null, "below_conduction_band_eV": null}, {"charges": "-1/-2", "above_valence_band_eV": null, "below_conduction_band_eV": null}]}, "structure": {"cell": {"a": 4.439, "c": 9.715}, "sites": [["Ag", "2c", 0.5, 0, 0], ["Ba", "1a", 0, 0, 0.3634], ["Sr", "1b", 0.5, 0.5, 0.6436], ["Te", "1a", 0, 0, 0.8091], ["Te", "1b", 0.5, 0.5, 0.1925], ["F", "2c", 0.5, 0, 0.5159]], "relaxed_in": "r²SCAN", "starting_structure": "a calculated one from the Open Quantum Materials Database"}, "ground_state": {"method": "r²SCAN", "program": "our DFT code", "energy_above_hull_meV_per_atom": 7, "magnetic_order": "none"}, "notes_on_the_results": {"notes": ["VASP then ran HSE06 on two of the defect's structures and on the perfect cell, with the atoms held. Those are the states that were stable in r²SCAN or might become so, and the hybrid hasn't tested any other charge. The valence-band top is the perfect cell's highest level, moved by r²SCAN's step from its k-point to the true top, and the gap of 2.3 eV is HSE06's by our DFT code. These values leave out spin–orbit coupling, which narrows the ground state's gap by 0.20 eV.", "As the Fermi level rises through the gap, the defect's charge seems to go from 0 to −1, then −2. (0/−1) isn't settled: at a charge of 0, a further hole may well be held like the one before it, but this method can't show by how much. (−1/−2) isn't settled: at a charge of −1, no state was found that holds its hole, but with a calculated band mass of 0.88 free-electron masses that would be bound too tightly for a hydrogen-like model. It isn't known whether the defect can turn positive.", "Counting from the valence-band top, the study from r²SCAN's energies, in the same gap, has (0/−1) not settled; (−1/−2) not settled. Not all of that study's levels are settled.", "At a charge of −2, its 4 nearest F (at first 2.67 Å away) move about 0.25 Å outwards.", "In HSE06 some of the charge is in a band at a charge of −1, so that state is left out.", "At a charge of 0 at least one starting structure didn't settle, or rearranged the whole cell, and is left out. At a charge of 0 or above, the vacancy's holes can bond the anions around it in many ways. So further starting structures brought those anions together, or moved one towards the empty site. The most promising new structures, if any, were also relaxed in r²SCAN, and count where it finds them clearly lower. A still lower one isn't ruled out.", "These further numbers aren't settled. A state at a charge of −1 isn't counted, since some of the charge is in a band. If it is counted, then by HSE06's own states, at −1 and −2, (−1/−2) lies 0.43 eV above the valence-band top. The energy of so spread a hole depends on the cell. At its one k-point, the perfect crystal's highest filled level lies 0.11 eV below the valence-band top, and the hole gains up to 0.11 eV by exchange with itself."], "on_the_method": {"known_error": "This sort of defect wasn't checked systematically, but donors' levels deeper than 0.1 eV were 0.3 eV from measured ones on average, and anion vacancies' 0.5 eV."}}, "run_times": {"this_property": ["Our DFT code, r²SCAN single point (8 atoms, 75 k-points): 8 s on 4 vCPUs (AMD EPYC).", "Our DFT code, HSE06 single point with band energies (8 atoms, 75 k-points, bands at 1 k-point): 39 s on 16 vCPUs (AMD EPYC).", "Our DFT code, r²SCAN single point with band energies (8 atoms, 147 k-points, bands at 4 k-points): 11 s on 4 vCPUs (AMD EPYC).", "Our DFT code, r²SCAN DFPT Γ-point phonons, permittivity and Born charges with their ground state (8 atoms, 72 k-points, 200-point k-mesh for the density and further k-points of its own for the field's response): 34 s on 16 vCPUs (AMD EPYC).", "pydefect, finite-size charge corrections, 8 runs: 2 to 3 s each on 4 vCPUs, summing to 17 s.", "Its runs, timed or not, include those on the perfect crystal, and the semilocal search for the defect's structures."]}}